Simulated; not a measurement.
{"formula": "RbTaO3", "space_group": "C2/m", "property": "point defect", "of": {"defect": "Ba on Rb's site", "site": ["Rb", "4i", 0.3382, 0, 0.2608]}, "method": {"name": "r²SCAN supercell at one k-point, searched from several starting structures in PBEsol, relaxed in VASP, given its energies by single points in our DFT code, corrected for its size, and set against HSE06's band edges", "program": "VASP 6.6.1 for the supercells' structures, with our DFT code for their energies, our DFT code for the band edges and the permittivity, and pydefect 0.10.1 for the correction", "known_error": "Twenty donors' levels were 0.15 eV from measured ones on average, but the seven deeper than 0.1 eV were 0.4 off and the worst 1.4; formation energies were 0.5 eV off for Schottky and Frenkel pairs, nearly all in halides, and a like calculation of neutral oxygen vacancies was 0.8 eV off. All those tests but the oxygen vacancies' had VASP's energies for the supercells, and not our DFT code's. The cells weren't relaxed again in our DFT code, which would usually change the energies only slightly."}, "notes": ["Charges from +1 to −1 were calculated, in a supercell of 60 atoms whose images lie 9.6 Å apart. There, at one mean-value k-point, away from Γ, VASP relaxed eleven defect structures with PBEsol, and then, with r²SCAN, the best at each charge that the defect held. A relaxation stops, often at its first step in the second functional, once it is predicted to gain under 4 meV more in the first or 8 meV in the second, and that gain is counted. One that runs out of steps may have up to 50 meV left. The size correction (after Kumagai and Oba) uses a static permittivity of 8 to 22 by axis. Of two sites it is on the one that is lowest at a charge of +1, by 0.47 eV in PBEsol. Its other charges were started only there, and on another site its levels may differ.", "Only the nearest neighbours are listed, so longer bonds may be left out. In such a compound of Ta, HSE06's gap may be too wide as well as too narrow, and the levels' depths err with it. The edges' error also passes into the formation energies of charged states, and of those with a shallow or localised carrier.", "The remaining notes are on the crystal's structure and ground state.", "In a wide-gap oxide of Ti, V, Nb, Ta, Mo or W, the gap in r²SCAN is typically 0 to 15% below the measured edge of absorption, by our tests."], "caution": "Some of these results are doubtful; see the notes after them.", "values": {"host_band_gap_eV": 5.13, "stable_charges": [1, 0], "further_charges_may_be_stable": true, "transition_levels": [{"charges": "+1/0", "above_valence_band_eV": null, "below_conduction_band_eV": null}], "formation_energy_with_fermi_level_at_valence_band_top_eV": {"+1": -3.52, "0": null}, "formation_energy_with_fermi_level_in_mid_gap_eV": -0.95, "growth_for_these_energies": {"favours_the_defect": "most", "chemical_potentials_from_elements_at_0_K_eV": {"Ba": -2.61, "Rb": -0.8}, "in_equilibrium_with": ["elemental Ta", "solid BaTa₂O₆ (structure by analogy)", "solid Rb₂BaTa₂O₇ from OQMD"]}, "unpaired_electrons": {"+1": 0, "0": 1}}, "structure": {"cell": {"a": 9.614, "b": 8.52, "c": 8.169, "beta": 95.06}, "sites": [["Rb", "4g", 0, 0.234, 0], ["Rb", "4i", 0.3382, 0, 0.2608], ["Ta", "4h", 0, 0.1894, 0.5], ["Ta", "4i", 0.2604, 0, 0.6959], ["O", "4i", 0.1227, 0, 0.448], ["O", "4i", 0.3315, 0, 0.909], ["O", "8j", 0.1135, 0.34, 0.3977], ["O", "8j", 0.1197, 0.1672, 0.7111]], "relaxed_in": "r²SCAN", "starting_structure": "a measured one from the Crystallography Open Database"}, "ground_state": {"method": "r²SCAN", "program": "our DFT code", "energy_above_hull_meV_per_atom": 0, "magnetic_order": "none"}, "notes_on_the_results": {"notes": ["Aligned by the mean electrostatic potential, HSE06's valence-band top lies 0.73 eV below r²SCAN's, and its conduction-band bottom 0.31 eV above r²SCAN's, whose gap is 4.10 eV with the supercell's settings. These values leave out spin–orbit coupling, which narrows the ground state's gap by 0.03 eV. Unless it is said below, a deep level stays put while those edges move, so its depth changes by that edge's shift.", "The formation energies and levels are from single points in our DFT code with r²SCAN, at the same k-point, on the structures that VASP relaxed: the perfect cell's and the defect's at a charge of +1, and also as the trapped electron distorts it. The elements' energies are our DFT code's too, as the chemical potentials are. The structures, the spins, the orbitals that decide which states count and the relaxation that follows a capture are VASP's. So are r²SCAN's own gap and band edges above.", "It isn't known whether the defect can turn negative.", "At a charge of +1, it has 8 O at 2.62 to 2.94 Å, where Rb had 8 O at 2.68 to 3.10 Å. At a charge of 0 the defect has the localised electron. 46% of its orbital is on one Ta, with 24% in all on two more Ta nearby. The first Ta's 6 bonds to O, of 1.82 to 2.35 Å, lengthen by between 0.00 and 0.08 Å.", "The following capture's numbers are only for information, and aren't settled, since the energy of one of its two charges isn't. At a charge of 0 the defect can capture a hole from the valence-band top, which frees 4.60 eV. The atoms then move, by 2.0 amu^½ Å in mass-weighted distance, and give 0.85 eV to phonons, so the emission peaks at 3.75 eV. Of that relaxation, 0.39 eV is the correction for the cell's size, mostly for the ions' polarisation beyond it. The motion and its forces are only those within the cell. By the forces that set off that motion, the phonons' mean energy is 80 meV, and so the Huang–Rhys factor is 11. That makes the band 0.62 eV wide at half its height in the cold, and 0.64 eV at 300 K. The two states' parabolas cross 4.1 eV up, which is the classical barrier to capture without light. Any error in HSE06's gap passes into these energies.", "At a charge of −1 the extra electrons spread widely from each of the search's usual starting structures that settled in PBEsol, whose conduction band lies too low. So four distorted starting structures were relaxed again at a k-point where that band lies 0.08 eV higher. None gave a settled structure with those electrons localised in the gap. A DX centre isn't ruled out.", "At a charge of 0 the electron is loosely trapped. In our tests such ones came out up to 1.1 eV deeper than in HSE06, so that charge's energy and levels aren't settled.", "These numbers aren't settled, and are only for information. With the Fermi level at the valence-band top, the formation energy came out at 1.09 eV at a charge of 0. A localised carrier's energy is from an orbital of the distorted cell without it, and moves with its band edge from r²SCAN to HSE06. Counted from the valence-band top, the runs put the level (+1/0) at 4.60 eV.", "O₂ is taken as no richer than at 1000 K and 1 bar, and all else is at 0 K. With the Fermi level less than 3.52 eV above the valence-band top its energy is below zero, so it would form until it had pushed the Fermi level back."]}, "run_times": {"this_property": ["Our DFT code, r²SCAN single point (20 atoms, 32 k-points): 14 s on 4 vCPUs (Intel Xeon 6975P-C).", "Our DFT code, HSE06 single point with band energies (20 atoms, 18 k-points, bands at 4 k-points): 80 s on 16 vCPUs (AMD EPYC).", "Our DFT code, r²SCAN single point with band energies (20 atoms, 75 k-points, bands at 4 k-points): 17 s on 4 vCPUs (Intel Xeon Platinum 8488C).", "Our DFT code, r²SCAN DFPT Γ-point phonons, permittivity and Born charges with their ground state (20 atoms, 32 k-points, further k-points of its own for the field's response): 31 s on 16 vCPUs (AMD EPYC).", "pydefect, finite-size charge corrections, 18 runs: 2 to 4 s each on 4 vCPUs (AMD EPYC), summing to 47 s.", "Our DFT code, r²SCAN single point, 3 runs (60 atoms, 1 k-point): from 36 s to 42 s (charged cell) on 4 vCPUs (Intel Xeon), summing to 1.9 min.", "Our DFT code, r²SCAN single point with band energies (20 atoms, 75 k-points, bands at 13 k-points): 30 s on 4 vCPUs (Intel Xeon).", "Its runs, timed or not, include those on the perfect crystal, and any on an element, but not those behind its hull of competing phases."]}}